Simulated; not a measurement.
{"material": "amorphous Si₀.₆Ca₀.₄O₁.₆ on Si₃Ge", "family": "amorphous insulators on silicon, germanium and other cubic channels", "design": {"channel": "Si3Ge", "host": "Si", "guest": "Ca", "share": 0.4, "nitrogen": 0}, "what": "one cell of amorphous Si₀.₆Ca₀.₄O₁.₆", "formula": "Ca18O72Si27", "method": "Quenched from the melt with the learned potential PET-MAD, which also gave the vibrations, and relaxed with its cell in r²SCAN (our DFT code). The gap with vibrations is from one snapshot, so its difference from the gap at rest is noisy. A gap is at Γ. It passes over one filled level for every 20 anions, and up to as many empty ones that are spread over fewer than ten atoms. The optical permittivity is from r²SCAN in VASP.", "check_against_measurements": {"summary": "This method failed its check, against internal photoemission from one group on 12 channels and photoemission from seven groups on silicon. Between channels, a change in the insulator's conduction edge over the channel's valence edge was 0.68 eV off (root mean square), where 0.5 was allowed and predicting no change gives 0.70. A change of insulator was 0.69 eV off for electrons, against 0.64, and 0.87 for holes, against 0.92. Without silica, both were about twice as far off as predicting no change. Against internal photoemission, the conduction edges of insulators other than silica lay 0.5 eV too low on silicon, on average, and 0.5 eV too high on germanium. Barriers for holes were 0.7 eV too high on average, and Al₂O₃'s and HfO₂'s on silicon 0.9 to 2.3 eV too high. Nine of the alloy channels weren't compared, SiGe among them. The channel's gap, which the barrier for electrons subtracts, is unchecked, as are the density, the permittivity and the bonds.", "properties": {}}, "caveats": ["By our own rule, a cell is partly crystallised if its cations' strongest Bragg peak is over half a perfect crystal's. Glassy ones have 0.15 to 0.4 of it, and some lie between.", "The hybrid's gaps of these glasses can miss those of real films by about 2 eV either way. Silica's is 9.9 eV against a measured 8.9 (Afanas'ev and Stesmans, 2000)."], "quench_ps": 13.8, "partly_crystallised": false, "density_g_cm3": 2.608, "optical_permittivity_zz": 2.481, "gap_ev": {"r2scan": 5.088, "hse06": 6.155, "dielectric_dependent_pbe0": 8.4, "dielectric_dependent_pbe0_with_vibrations": 8.076}, "cations": {"Ca": {"anions_around": 5.722, "median_bond_angstrom": 2.38}, "Si": {"anions_around": 4.037, "median_bond_angstrom": 1.635}}, "largest_force_left_ev_angstrom": 0.06, "structure_from_learned_potential": {"lattice_angstrom": [[11.951, 0.0, 0.0], [0.0, 11.951, 0.0], [0.0, 0.0, 11.951]], "sites_fractional": [["O", 0.2057, 0.6377, 0.1181], ["O", 0.8882, 0.745, 0.6602], ["O", 0.513, 0.5795, 0.7961], ["O", 0.4157, 0.4638, 0.3215], ["Ca", 0.1696, 0.227, 0.5616], ["O", 0.5872, 0.1743, 0.7776], ["O", 0.5798, 0.7546, 0.6842], ["Ca", 0.1731, 0.1606, 0.19], ["Si", 0.912, 0.1244, 0.6815], ["Ca", 0.3809, 0.5746, 0.5039], ["O", 0.9441, 0.1231, 0.0609], ["Ca", 0.9003, 0.6356, 0.8017], ["Si", 0.4523, 0.814, 0.0457], ["O", 0.8415, 0.4534, 0.534], ["Ca", 0.694, 0.8696, 0.262], ["O", 0.9913, 0.7071, 0.4593], ["Ca", 0.1166, 0.807, 0.0893], ["Si", 0.7202, 0.417, 0.2096], ["Si", 0.2647, 0.2209, 0.8943], ["Ca", 0.2443, 0.7616, 0.7789], ["O", 0.0271, 0.0418, 0.2443], ["O", 0.5759, 0.4731, 0.4494], ["O", 0.9845, 0.3669, 0.9488], ["O", 0.9501, 0.9181, 0.4089], ["Si", 0.001, 0.728, 0.5952], ["Si", 0.9211, 0.0266, 0.3348], ["O", 0.0835, 0.2641, 0.3555], ["O", 0.8387, 0.9897, 0.2231], ["O", 0.7805, 0.3068, 0.2602], ["O", 0.2109, 0.4298, 0.2889], ["O", 0.3297, 0.5958, 0.9213], ["Ca", 0.4779, 0.3254, 0.0586], ["O", 0.2749, 0.5962, 0.6778], ["Si", 0.5573, 0.501, 0.3145], ["Si", 0.52, 0.9503, 0.4247], ["O", 0.1781, 0.0015, 0.0677], ["Si", 0.2064, 0.5957, 0.9918], ["Si", 0.6274, 0.6441, 0.7444], ["O", 0.3987, 0.8763, 0.7382], ["O", 0.9659, 0.9086, 0.049], ["O", 0.5796, 0.3989, 0.2153], ["O", 0.603, 0.9692, 0.6965], ["O", 0.9653, 0.9979, 0.6736], ["O", 0.1944, 0.5466, 0.4846], ["O", 0.3597, 0.1711, 0.5856], ["Ca", 0.6985, 0.4669, 0.9219], ["Si", 0.7587, 0.4569, 0.6389], ["O", 0.5392, 0.2544, 0.4724], ["O", 0.3342, 0.7048, 0.3671], ["O", 0.0544, 0.7747, 0.2633], ["O", 0.1678, 0.0379, 0.5891], ["O", 0.3648, 0.308, 0.9053], ["Si", 0.5129, 0.8708, 0.6694], ["Si", 0.9432, 0.0105, 0.1311], ["Si", 0.9569, 0.7928, 0.3528], ["O", 0.7177, 0.0605, 0.8734], ["Si", 0.097, 0.3589, 0.0182], ["O", 0.4987, 0.8558, 0.3246], ["O", 0.5217, 0.4976, 0.996], ["O", 0.7048, 0.5227, 0.2953], ["O", 0.1506, 0.9411, 0.786], ["Ca", 0.3126, 0.0476, 0.7161], ["Ca", 0.8512, 0.5774, 0.3954], ["O", 0.7762, 0.1067, 0.6581], ["Ca", 0.9963, 0.3399, 0.7593], ["O", 0.0532, 0.6115, 0.651], ["O", 0.0975, 0.823, 0.6156], ["O", 0.1518, 0.4125, 0.6617], ["O", 0.4479, 0.0673, 0.4061], ["O", 0.3109, 0.0901, 0.9161], ["O", 0.5335, 0.6383, 0.299], ["O", 0.9342, 0.1677, 0.8071], ["O", 0.1776, 0.4615, 0.9853], ["O", 0.7709, 0.4492, 0.0907], ["Si", 0.302, 0.0034, 0.0214], ["Si", 0.552, 0.3754, 0.5429], ["Si", 0.4174, 0.1862, 0.4685], ["Si", 0.4672, 0.5956, 0.9258], ["O", 0.0671, 0.3401, 0.1514], ["O", 0.4095, 0.7569, 0.1594], ["Ca", 0.8533, 0.2797, 0.06], ["Si", 0.1664, 0.5392, 0.6146], ["O", 0.168, 0.2408, 0.9936], ["Ca", 0.9083, 0.3016, 0.436], ["O", 0.9934, 0.4689, 0.324], ["Ca", 0.3349, 0.4244, 0.755], ["O", 0.3435, 0.8763, 0.9873], ["O", 0.3389, 0.2904, 0.1803], ["O", 0.5367, 0.1223, 0.9951], ["Ca", 0.0317, 0.0432, 0.9077], ["Si", 0.5242, 0.04, 0.1042], ["O", 0.663, 0.3586, 0.6204], ["Ca", 0.1681, 0.6262, 0.3144], ["O", 0.4793, 0.8884, 0.538], ["O", 0.8336, 0.7535, 0.3163], ["Si", 0.4372, 0.7359, 0.2914], ["O", 0.4395, 0.4131, 0.603], ["O", 0.5019, 0.7225, 0.9622], ["O", 0.5492, 0.9068, 0.0726], ["O", 0.2059, 0.2179, 0.7746], ["Si", 0.094, 0.9539, 0.6612], ["O", 0.8633, 0.126, 0.397], ["O", 0.603, 0.076, 0.2015], ["O", 0.7165, 0.6475, 0.8445], ["Si", 0.3308, 0.3614, 0.2928], ["O", 0.1281, 0.679, 0.918], ["Si", 0.6753, 0.0723, 0.7403], ["Ca", 0.6786, 0.1552, 0.3487], ["O", 0.3307, 0.266, 0.395], ["O", 0.9693, 0.2188, 0.6014], ["O", 0.827, 0.4498, 0.7572], ["Si", 0.0836, 0.3793, 0.2855], ["O", 0.6796, 0.5702, 0.6426], ["O", 0.6804, 0.2777, 0.9615], ["O", 0.3868, 0.0444, 0.1216], ["O", 0.6498, 0.9768, 0.4133], ["Si", 0.6334, 0.1652, 0.9083]]}, "structure_after_r2scan": {"lattice_angstrom": [[11.738, 0.276, 0.046], [0.276, 11.82, 0.1], [0.046, 0.1, 12.086]], "sites_fractional": [["O", 0.2041, 0.6381, 0.1183], ["O", 0.9107, 0.7636, 0.7143], ["O", 0.5148, 0.6219, 0.7959], ["O", 0.4156, 0.4672, 0.3253], ["Ca", 0.1586, 0.2231, 0.5364], ["O", 0.5999, 0.1953, 0.7835], ["O", 0.6219, 0.7915, 0.7175], ["Ca", 0.1903, 0.1495, 0.192], ["Si", 0.9031, 0.1259, 0.6605], ["Ca", 0.38, 0.5953, 0.526], ["O", 0.9119, 0.1067, 0.0278], ["Ca", 0.9267, 0.6193, 0.8305], ["Si", 0.4551, 0.8044, 0.0597], ["O", 0.8462, 0.4711, 0.5299], ["Ca", 0.6882, 0.8773, 0.2519], ["O", 0.9529, 0.7256, 0.4875], ["Ca", 0.1085, 0.8062, 0.1145], ["Si", 0.7192, 0.4268, 0.1939], ["Si", 0.2614, 0.2101, 0.9007], ["Ca", 0.2413, 0.7492, 0.7812], ["O", 0.0154, 0.0565, 0.2234], ["O", 0.5947, 0.464, 0.436], ["O", 0.9971, 0.3728, 0.9451], ["O", 0.9551, 0.9344, 0.401], ["Si", 0.9958, 0.7329, 0.6161], ["Si", 0.9156, 0.0395, 0.3227], ["O", 0.0871, 0.2572, 0.3512], ["O", 0.8271, 0.003, 0.2195], ["O", 0.78, 0.3125, 0.2467], ["O", 0.21, 0.4262, 0.2899], ["O", 0.3289, 0.6152, 0.925], ["Ca", 0.4771, 0.3196, 0.0532], ["O", 0.2679, 0.5755, 0.6867], ["Si", 0.5572, 0.5062, 0.3091], ["Si", 0.528, 0.9495, 0.4338], ["O", 0.1796, 0.9835, 0.082], ["Si", 0.2059, 0.5959, 0.9937], ["Si", 0.6448, 0.6615, 0.759], ["O", 0.397, 0.8671, 0.7266], ["O", 0.9496, 0.8942, 0.0581], ["O", 0.5767, 0.4126, 0.2027], ["O", 0.569, 0.0051, 0.6854], ["O", 0.9594, 0.9962, 0.6507], ["O", 0.1976, 0.5562, 0.4873], ["O", 0.3567, 0.1949, 0.6054], ["Ca", 0.7041, 0.4468, 0.9048], ["Si", 0.7688, 0.4686, 0.6386], ["O", 0.5473, 0.2517, 0.4851], ["O", 0.3322, 0.7202, 0.3835], ["O", 0.0572, 0.7645, 0.291], ["O", 0.1719, 0.035, 0.5868], ["O", 0.3697, 0.2857, 0.9015], ["Si", 0.5209, 0.8769, 0.6727], ["Si", 0.9286, 0.0113, 0.1198], ["Si", 0.9515, 0.8011, 0.3692], ["O", 0.7228, 0.0456, 0.8513], ["Si", 0.1067, 0.3607, 0.0215], ["O", 0.4959, 0.8672, 0.3296], ["O", 0.5181, 0.4763, 0.9607], ["O", 0.7063, 0.5323, 0.2786], ["O", 0.1355, 0.9356, 0.7818], ["Ca", 0.3051, 0.0449, 0.7188], ["Ca", 0.8456, 0.5884, 0.3869], ["O", 0.7651, 0.1102, 0.6372], ["Ca", 0.0073, 0.3221, 0.7593], ["O", 0.0461, 0.6042, 0.653], ["O", 0.104, 0.8173, 0.6097], ["O", 0.1474, 0.3972, 0.6389], ["O", 0.4433, 0.0651, 0.4407], ["O", 0.299, 0.0731, 0.9121], ["O", 0.5291, 0.6453, 0.3029], ["O", 0.9207, 0.159, 0.7874], ["O", 0.1949, 0.4577, 0.9963], ["O", 0.7708, 0.4535, 0.0749], ["Si", 0.2974, 0.9897, 0.0199], ["Si", 0.5657, 0.38, 0.5392], ["Si", 0.4216, 0.193, 0.4891], ["Si", 0.4686, 0.5972, 0.9219], ["O", 0.0646, 0.342, 0.151], ["O", 0.3936, 0.772, 0.1747], ["Ca", 0.8687, 0.2829, 0.0666], ["Si", 0.1626, 0.5308, 0.6127], ["O", 0.1779, 0.2368, 0.009], ["Ca", 0.8978, 0.3145, 0.429], ["O", 0.9874, 0.4652, 0.3237], ["Ca", 0.3316, 0.3665, 0.726], ["O", 0.3548, 0.8669, 0.9833], ["O", 0.352, 0.2853, 0.1919], ["O", 0.5464, 0.1043, 0.9841], ["Ca", 0.9463, 0.9901, 0.8738], ["Si", 0.5224, 0.0352, 0.0991], ["O", 0.6769, 0.368, 0.6181], ["Ca", 0.1874, 0.6217, 0.3148], ["O", 0.5089, 0.8647, 0.5388], ["O", 0.8317, 0.7692, 0.3173], ["Si", 0.4327, 0.7493, 0.303], ["O", 0.4523, 0.4264, 0.5976], ["O", 0.514, 0.6982, 0.9997], ["O", 0.5528, 0.8969, 0.0836], ["O", 0.1956, 0.2238, 0.7859], ["Si", 0.0935, 0.9499, 0.6538], ["O", 0.8576, 0.14, 0.3872], ["O", 0.5908, 0.0793, 0.198], ["O", 0.7315, 0.6357, 0.8578], ["Si", 0.337, 0.3609, 0.2994], ["O", 0.1127, 0.6658, 0.9177], ["Si", 0.6673, 0.0847, 0.7266], ["Ca", 0.6734, 0.163, 0.3349], ["O", 0.3356, 0.2694, 0.4062], ["O", 0.9641, 0.2211, 0.5865], ["O", 0.839, 0.4454, 0.7526], ["Si", 0.083, 0.376, 0.2833], ["O", 0.6854, 0.5852, 0.6519], ["O", 0.6964, 0.2586, 0.9719], ["O", 0.3825, 0.0451, 0.111], ["O", 0.6542, 0.9833, 0.4067], ["Si", 0.6481, 0.1556, 0.9078]]}, "run_times": ["r²SCAN and HSE06 on the channel's crystal in our DFT code (8 atoms): 120 s on 16 vCPUs (Intel Xeon).", "melt, quench and vibrations of the glass with PET-MAD, 6 runs (117 atoms): 1,856 to 2,880 s each on 4 vCPUs (AMD EPYC).", "r²SCAN relaxation of the glass in our DFT code, 6 runs (117 atoms): 149 to 402 s each on 16 vCPUs (AMD EPYC).", "levels of the glass in our DFT code, once with HSE06 and twice with dielectric-dependent PBE0, 6 runs (117 atoms): 276 to 575 s each on 16 vCPUs (AMD EPYC).", "melt and quench of the insulator on the channel with PET-MAD, 10 runs (234 atoms): 1,043 to 1,129 s each on 16 vCPUs (AMD EPYC).", "r²SCAN relaxation of the stack in our DFT code, 10 runs (234 atoms): 159 to 394 s each on 16 vCPUs (AMD EPYC, Intel Xeon)."]}